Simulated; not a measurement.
{"formula": "CsCl", "space_group": "Pm-3m", "property": "the optical frequencies, with the atoms that move in each", "method": {"name": "lattice dynamics at Γ, starting from the crystal as relaxed in r²SCAN+D4", "program": "our DFT code", "run_in": "r²SCAN+D4", "as_run": ["Our DFT code calculated the vibrations at Γ from displacements in r²SCAN+D4, for the relaxed crystal."], "in_general": "The harmonic frequencies at the zone centre of the primitive cell are calculated in the ground state's own method and magnetic order, for a metal or an insulator. They leave out the longitudinal shift, anharmonicity and the rest of the zone, so they can't show that a crystal is stable. Against 15 or more crystals' measurements, r²SCAN's and HSE06's highest frequency was typically 2 or 3% off, more if soft. Our DFT code gives the force constants, or VASP the forces on displaced atoms, from which our own scripts take them. The scripts impose the crystal's symmetry and the acoustic sum rule, and find the modes."}, "notes": ["Our DFT code calculated the vibrations at Γ from displacements in r²SCAN+D4, for the relaxed crystal."], "values": {"lowest_optical_vibration_at_Γ_in_cm⁻¹": 98, "highest_vibration_at_Γ_without_the_longitudinal_shift_in_cm⁻¹": 98}, "structure": {"cell": {"a": 4.123}, "sites": [["Cs", "1a", 0, 0, 0], ["Cl", "1b", 0.5, 0.5, 0.5]], "relaxed_in": "r²SCAN+D4", "starting_structure": "a measured one from the Crystallography Open Database"}, "notes_on_the_results": {"notes": ["Optical vibrations at Γ in cm⁻¹: 98 (×3). Its kinetic energy is 79% Cl and 21% Cs. In a polar crystal these are the transverse frequencies.", "Each element's frequency in cm⁻¹, if one of its atoms moved in every primitive cell, all in step, with the other atoms held, as a root mean square over sites and directions: Cs 45 and Cl 87. The root mean square of all the frequencies at Γ, with the three acoustic ones as zero, is 69 cm⁻¹."]}, "run_times": {"this_calculation": ["Our DFT code, r²SCAN+D4 finite-difference Γ-point phonons with their ground state (2 atoms, 128 k-points): 5 s on 4 vCPUs (Intel Xeon)."]}}